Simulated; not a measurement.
{"formula": "PrBr3", "space_group": "P6_3/m", "property": "dielectric response", "method": {"name": "r²SCAN perturbation theory for the field, and r²SCAN+rVV10 finite displacements for the vibrations, at 0 K", "program": "our DFT code", "known_error": "In our tests against measurements, in r²SCAN, electronic permittivities of main-group and closed-shell compounds were typically 4% too high (65 crystals), and static ones under 20 were 4% off (85, mostly measured at room temperature), but no tested crystal had 4f in the core without being an oxide."}, "notes": ["The indices and the reflectance, at normal incidence, hold well below the gap and above the vibrations, and the polarisability is by Clausius and Mossotti's relation. A single permittivity is a mean over directions, and the single index and the reflectance follow from the mean electronic permittivity. The principal indices are listed lowest first, and the birefringence is their spread.", "Tensors have x along a and y in the plane of a and b, and a Born tensor is that of the atom at its site's listed position, with a row for each direction of the field.", "The listed frequencies are harmonic, at Γ and transverse, with each degenerate set given once. Stability away from Γ wasn't calculated.", "The remaining notes are on the crystal's structure and ground state.", "Pr is calculated as trivalent, with its 4f electrons held in the core, so their moment and levels are left out. Its PAW file is pslibrary's, regenerated with an added f projector that was set by agreement with VASP.", "The gap in r²SCAN+rVV10 is usually too narrow, but the 4f levels that are left out, above all Pr's and Tb's, can really lie inside a wide gap, and make the real one narrower still."], "caution": "The crystal's structure or ground state is in some doubt; see the notes after the results.", "structure": {"cell": {"a": 7.938, "c": 4.435}, "sites": [["Pr", "2c", "1/3", "2/3", 0.25], ["Br", "6h", 0.3842, 0.0859, 0.25]], "relaxed_in": "r²SCAN+rVV10", "starting_structure": "a measured one from the Crystallography Open Database"}, "values": {"static_permittivity": 8.62, "electronic_permittivity": 4.27, "ionic_permittivity": 4.35, "refractive_index": 2.07, "principal_refractive_indices": [2.036, 2.036, 2.123], "birefringence": 0.087, "reflectance_below_the_gap": 0.121, "electronic_polarisability_Å3_per_formula_unit": 15.1, "static_permittivity_tensor": [[7.98, 0, 0], [0, 7.98, 0], [0, 0, 9.89]], "electronic_permittivity_tensor": [[4.15, 0, 0], [0, 4.15, 0], [0, 0, 4.51]], "born_charges_e": [{"site": "Pr", "mean": 3.87, "tensor": [[3.61, -0.05, 0], [0.05, 3.61, 0], [0, 0, 4.39]]}, {"site": "Br", "mean": -1.29, "tensor": [[-0.67, 0, 0], [-0.03, -1.74, 0], [0, 0, -1.46]]}], "infrared_active_frequencies_cm-1": [119, 128, 139], "permittivity_that_each_adds": [1.29, 1.79, 1.27], "other_optical_frequencies_cm-1": [78, 78, 79, 112, 114, 122, 138, 139, 143, 154, 165], "highest_polar_longitudinal_frequency_cm-1": 190}, "ground_state": {"method": "r²SCAN+rVV10", "program": "our DFT code", "energy_above_hull_meV_per_atom": 0, "magnetic_order_without_4f_moments": "none"}, "notes_on_the_results": {"notes": ["Of the 4.35 that the ions add to the mean permittivity, 1.79 comes from the vibration at 128 cm⁻¹ (kinetic energy 63% Pr and 37% Br), 1.29 from that at 119 cm⁻¹ (75% Br and 25% Pr) and 1.27 from that at 139 cm⁻¹ (62% Br and 38% Pr). The polar vibrations' mean frequency, weighted by what each adds and taken over inverse squares, is 128 cm⁻¹.", "The lowest optical vibration's kinetic energy is 61% Br and 39% Pr, and the highest one's 100% Br.", "The structure's symmetry forbids piezoelectricity.", "The remaining notes are on the crystal's structure and ground state.", "Only estimates put some other structures of this formula higher, so one may still be lower. They rest partly on a stored DFT result in VASP's r²SCAN, shifted by a fit to the scale of our DFT code's r²SCAN+rVV10, and partly on a structure that a learned potential relaxed, and DFT didn't."]}, "run_times": {"this_property": ["Our DFT code, r²SCAN+rVV10 finite-difference Γ-point phonons with their ground state (8 atoms, 45 k-points): 92 s on 16 vCPUs (AMD EPYC).", "Our DFT code, r²SCAN DFPT permittivity and Born charges with their ground state (8 atoms, 45 k-points, 96-point k-mesh for the field's response in a reduced basis, 288-point k-mesh for the sum of the electric susceptibility): 64 s on 4 vCPUs (AMD EPYC).", "Together these used 29 vCPU-minutes."]}}